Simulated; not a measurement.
{"formula": "CdZn3Se4", "space_group": "P-43m", "property": "point defect", "of": {"defect": "In on Cd's site"}, "method": {"name": "r²SCAN supercell at one k-point, searched from several starting structures in PBEsol, corrected for its size, and set against HSE06's band edges", "program": "VASP 6.6.1, with our DFT code for the band edges and the permittivity, and pydefect 0.10.1 for the correction", "known_error": "Twenty donors' levels were 0.15 eV from measured ones on average, but the seven deeper than 0.1 eV were 0.4 off and the worst 1.4; formation energies were 0.5 eV off for Schottky and Frenkel pairs, nearly all in halides, and a like calculation of neutral oxygen vacancies was 0.8 eV off."}, "notes": ["Charges from +1 to −1 were calculated, in a supercell of 48 atoms whose images lie 10.0 Å apart. There, at one mean-value k-point, away from Γ, VASP relaxed twelve defect structures with PBEsol, and then, with r²SCAN, the best at each charge that the defect held. A relaxation stops, often at its first step in the second functional, once it is predicted to gain under 4 meV more in the first or 8 meV in the second, and that gain is counted. One that runs out of steps may have up to 50 meV left. The size correction (after Kumagai and Oba) uses a static permittivity of 9.7.", "Only the nearest neighbours are listed, so longer bonds may be left out.", "The remaining notes are on the crystal's structure and ground state.", "The gap in r²SCAN is typically 20 to 30% too narrow, by our tests."], "caution": "Some of these results are doubtful; see the notes after them.", "values": {"host_band_gap_eV": 2.1, "stable_charges": [1, 0], "transition_levels": [{"charges": "+1/0", "above_valence_band_eV": 2.08, "below_conduction_band_eV": 0.02, "kind": "shallow donor"}], "formation_energy_with_fermi_level_at_valence_band_top_eV": {"+1": -1.3, "0": 0.78}, "formation_energy_with_fermi_level_in_mid_gap_eV": -0.25, "growth_for_these_energies": {"favours_the_defect": "most", "chemical_potentials_from_elements_at_0_K_eV": {"In": 0.0, "Cd": -0.17}, "in_equilibrium_with": ["the phases into which the crystal would decompose, in its place", "solid CdSe from the Materials Project", "solid InSe from the Materials Project"]}}, "structure": {"cell": {"a": 5.783}, "sites": [["Cd", "1a", 0, 0, 0], ["Zn", "3c", 0, 0.5, 0.5], ["Se", "4e", 0.2615, 0.2615, 0.2615]], "relaxed_in": "r²SCAN", "starting_structure": "a calculated one from the Materials Project"}, "ground_state": {"method": "r²SCAN", "program": "our DFT code", "energy_above_hull_meV_per_atom": 14, "magnetic_order": "none"}, "notes_on_the_results": {"notes": ["Aligned by the mean electrostatic potential, HSE06's valence-band top lies 0.32 eV below r²SCAN's, and its conduction-band bottom 0.21 eV above r²SCAN's, whose gap is 1.57 eV with the supercell's settings. Unless it is said below, a deep level stays put while those edges move, so its depth changes by that edge's shift.", "The level (+1/0) is shallow: no deeper state of its electron was found by a search that began in PBEsol, and a hydrogen-like model with a calculated band mass of 0.13 free-electron masses binds it by roughly 0.019 eV.", "At a charge of +1, it has 4 Se at 2.57 Å, where Cd had 4 Se at 2.62 Å.", "These energies put the crystal 14 meV per atom above its competing phases of other formulas, which is within the functional's error, so it is taken as level with them, which narrows the chemical potentials' range or fixes them.", "With the Fermi level at the valence-band top, the formation energy is 3.96 eV at a charge of −1. By these runs that charge is never stable, and in a larger cell the defect may not keep it.", "With the Fermi level less than 1.30 eV above the valence-band top its energy is below zero, so it would form until it had pushed the Fermi level back.", "The remaining notes are on the crystal's structure and ground state.", "Learned potentials relaxed some other structures of this formula and put them higher, and DFT didn't calculate them, so one may still be lower."]}, "run_times": {"this_property": ["Our DFT code, r²SCAN single point (8 atoms, 54 k-points): 6 s on 4 vCPUs (Intel Xeon).", "Our DFT code, HSE06 single point (8 atoms, 54 k-points): 16 s on 16 vCPUs (Intel Xeon).", "Our DFT code, r²SCAN single point with band energies (8 atoms, 5×5×5 k-mesh, bands at 4 k-points): 6 s on 4 vCPUs (Intel Xeon).", "Our DFT code, r²SCAN DFPT Γ-point phonons, permittivity and Born charges with their ground state (8 atoms, 5×5×5 k-mesh, 7×7×7 k-mesh for the density and further k-points of its own for the field's response): 54 s on 16 vCPUs (Intel Xeon).", "pydefect, finite-size charge corrections, 15 runs: 2 to 4 s each on 4 vCPUs (AMD EPYC), summing to 37 s.", "Its runs, timed or not, include those on the perfect crystal, and any on an element, but not those behind its hull of competing phases."]}}